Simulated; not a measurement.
{"subject": "a clean grain boundary", "material": "Ir (fcc)", "boundary": "Σ3 (441)/(225)[1-10] asymmetric tilt boundary", "method": "Plane-wave PAW DFT in our DFT code, at 0 K, without vibrations or spin–orbit coupling. The cell is a periodic bicrystal of 76 atoms, with two equivalent boundaries about 13 Å apart. r²SCAN relaxed its atoms (to 0.01 eV/Å, from a shaken start in place of the program's test for saddles) and its third vector, with the other two held at r²SCAN's bulk lattice. The boundary's energy is the bicrystal's excess over the perfect crystal, on the same k-points in the plane. The work of separation is the energy to part one boundary into two faces in the same repeat, so it has no plastic work and no larger reconstruction. The faces are as the cut leaves them, and may keep part of the boundary. r²SCAN relaxed the faces on a coarser mesh, and their energy is on the bicrystal's. The values in PBEsol and RPBE are single points on r²SCAN's structures, scaled evenly to each method's own bulk volume. The bicrystal's mesh has 88 k-points, a Gaussian smearing of 0.15 eV is extrapolated to none, and the smooth cutoff's middle is 570 eV in r²SCAN, 450 eV in PBEsol and 450 eV in RPBE. The search for lower electronic states was on for these energies.", "search": "Potentials only proposed the structures. 808 trials, many with annealing, varied the grains' slide and the boundary's number of atoms, in repeats of up to 2 coincidence cells. Most ran on the learned potential NEP89, and the learned potential PET-MAD ranked the best. The first two searches, which were independent, ended on the same energy. r²SCAN relaxed 3 candidates, and this is the lowest that ended soundly, or the simplest within 0.003 J/m² plus 0.7% of it. The cut is the weakest that the potential found among 61 flat and wavy ones, with the two weakest compared in r²SCAN.", "lab_check": "This sort missed its lab check, of clean boundaries in metals. The median of three of our higher-energy boundaries stood for a polycrystal. The energies were measured hot, and ours are at 0 K. Works of separation are unchecked.", "our_tests": "These are of samples from all our crystals. Of 62 boundaries searched again, about three times as long and from other seeds, 4 fell by 3 to 5% in energy and no other by over 1%. In 30, grains 1.7 times as thick changed the energy by 1.3% on average (at most 6.5%), and the excess volume by 0.03 Å (10% of its mean). Relaxing 13 again, with no symmetry and the program's own tolerances and test for saddles, left 12 within 0.5%, while one grain of the other transformed. On six, VASP's r²SCAN was within 3% of our DFT code's in the work of separation, and in the energy within 4%, or 0.003 J/m² for a twin of 0.02.", "geometry": {"disorientation_deg": 60.0, "lower_grain's_directions": {"x": "[1-10]", "y": "[11-8]"}, "r²SCAN_lattice_constants_A": [3.845, 3.845, 3.845], "in_series": ["the misorientation of the (111) twin, on other planes through [1-10], at 25.2° (the plane's inclination to (111))"]}, "boundary_energy_J_m2": {"r²SCAN": 0.932, "PBEsol": 0.984, "RPBE": 0.839}, "work_of_separation_J_m2": {"r²SCAN": 5.2, "PBEsol": 5.57, "RPBE": 4.28}, "agreement": "The methods agree on the sign of the boundary's energy, and span 16% of r²SCAN's value. The methods agree on the sign of the work of separation, and span 25% of r²SCAN's value.", "r²SCAN_form": {"about": "A bond joins atoms within 3.28 Å. An atom is disturbed if its nearest shells, of twelve or more atoms, lie, as a root mean square, over a tenth of the shortest bond from their places in either grain. A hole's radius is the distance from its middle to the nearest nucleus. Counts are for one boundary.", "excess_volume_A3_per_A2": 0.18, "repeat_in_coincidence_cells": 1, "repeat's_area_A2": 42.5, "the_boundary's_plane_is": "no mirror or glide plane", "disturbed_atoms_per_nm2": 25.9, "net_bonds_missing_per_nm2": 9.4, "bonds_cut_in_separation_per_nm2": 51.8, "shortest_distances_A": {"bicrystal": {"Ir–Ir": 2.61}, "bulk": {"Ir–Ir": 2.72}}, "roomiest_hole's_radius_A": {"bicrystal": 2.08, "bulk": 1.92}}, "r²SCAN_sites": {"about": "The 12 most disturbed of the boundary's unlike sites, and then the bulk's.", "columns": ["element", "height_over_the_boundary_A", "in_each_repeat", "bonds", "shortest_bond_A", "mean_bond_A", "voronoi_volume_A3", "bader_charge_e"], "rows": [["Ir", 1.03, 1, 11, 2.67, 2.8, 16.3, 0.0], ["Ir", 1.7, 1, 12, 2.65, 2.71, 14.1, -0.04], ["Ir", 0.7, 1, 12, 2.67, 2.72, 14.2, -0.03], ["Ir", -0.32, 1, 12, 2.67, 2.72, 14.2, -0.02], ["Ir", -2.3, 1, 11, 2.63, 2.69, 14.5, -0.04], ["Ir", -1.32, 1, 12, 2.67, 2.72, 14.2, -0.04], ["Ir", -1.4, 1, 11, 2.67, 2.78, 16.3, -0.01], ["Ir", 2.72, 1, 11, 2.61, 2.69, 14.5, -0.01], ["Ir", 0.13, 1, 11, 2.61, 2.71, 14.7, 0.0], ["Ir", -0.08, 1, 10, 2.63, 2.7, 15.8, 0.03], ["Ir", -3.21, 1, 11, 2.67, 2.72, 15.0, -0.03], ["Ir", 3.55, 1, 12, 2.64, 2.74, 14.5, 0.0], ["Ir", "bulk", null, 12, 2.72, 2.72, 14.2, 0.0]]}, "r²SCAN_other_forms": [{"repeat_in_coincidence_cells": 1, "boundary_energy_J_m2": 0.98, "excess_volume_A3_per_A2": 0.23}, {"repeat_in_coincidence_cells": 1, "boundary_energy_J_m2": 1.045, "excess_volume_A3_per_A2": 0.07}], "r²SCAN_structure": {"about": "The relaxed bicrystal, in Cartesian Å. One boundary lies at z = 12.90, and the other at about -1.", "cell": [[2.719, 0.0, 0.0], [0.0, 15.618, 0.0], [0.0, 2.892, 25.803]], "atoms": ["Ir 1.36 1.00 0.36", "Ir 0.00 6.79 0.44", "Ir 1.36 12.77 0.99", "Ir 0.00 3.14 1.34", "Ir 1.36 8.95 1.59", "Ir 0.00 14.90 2.01", "Ir 1.36 5.25 2.26", "Ir 0.00 11.08 2.63", "Ir 1.36 1.43 3.00", "Ir 0.00 7.35 3.25", "Ir 1.36 13.23 3.64", "Ir 0.00 3.57 3.96", "Ir 1.36 9.47 4.33", "Ir 0.00 15.37 4.64", "Ir 1.36 5.69 4.95", "Ir 0.00 11.59 5.31", "Ir 1.36 1.90 5.64", "Ir 0.00 7.81 5.97", "Ir 1.36 13.72 6.31", "Ir 0.00 4.03 6.63", "Ir 1.36 9.93 7.00", "Ir 0.00 15.86 7.30", "Ir 1.36 6.15 7.62", "Ir 0.00 12.05 7.99", "Ir 1.36 2.39 8.30", "Ir 0.00 8.27 8.69", "Ir 1.36 14.19 8.95", "Ir 0.00 4.54 9.32", "Ir 1.36 10.37 9.69", "Ir 0.00 16.33 9.94", "Ir 1.36 6.66 10.36", "Ir 0.00 12.48 10.61", "Ir 1.36 2.85 10.95", "Ir 0.00 8.83 11.51", "Ir 1.36 14.62 11.59", "Ir 0.00 4.97 11.98", "Ir 0.00 16.73 12.58", "Ir 1.36 12.11 12.83", "Ir 1.36 7.12 13.03", "Ir 1.36 3.21 13.60", "Ir 0.00 14.22 13.87", "Ir 1.36 9.68 13.93", "Ir 0.00 5.32 14.61", "Ir 1.36 16.35 14.88", "Ir 0.00 11.79 15.11", "Ir 1.36 7.40 15.63", "Ir 0.00 2.87 15.90", "Ir 1.36 13.96 16.17", "Ir 0.00 9.51 16.45", "Ir 1.36 5.00 16.92", "Ir 0.00 16.11 17.20", "Ir 1.36 11.62 17.50", "Ir 0.00 7.13 17.92", "Ir 1.36 2.63 18.21", "Ir 0.00 13.75 18.51", "Ir 1.36 9.26 18.88", "Ir 0.00 4.76 19.24", "Ir 1.36 15.88 19.54", "Ir 0.00 11.38 19.83", "Ir 1.36 6.89 20.25", "Ir 0.00 2.40 20.55", "Ir 1.36 13.51 20.83", "Ir 0.00 9.00 21.30", "Ir 1.36 4.55 21.58", "Ir 0.00 15.64 21.85", "Ir 1.36 11.11 22.12", "Ir 0.00 6.72 22.64", "Ir 1.36 17.78 22.87", "Ir 0.00 13.19 23.14", "Ir 1.36 8.83 23.82", "Ir 0.00 4.29 23.88", "Ir 1.36 15.30 24.15", "Ir 1.36 11.39 24.72", "Ir 1.36 6.40 24.92", "Ir 0.00 17.40 25.17", "Ir 0.00 13.54 25.77"]}, "run_times": ["search for the boundary's low forms, on the learned potential NEP89 (in LAMMPS) and the learned potential PET-MAD, 2 runs: 301 to 373 s each on 16 vCPUs (AMD EPYC).", "r²SCAN relaxation of the bulk, in our DFT code (1 atoms): 14 s on 16 vCPUs (AMD EPYC).", "r²SCAN relaxation of one form of the boundary, with single points of it and of the perfect crystal, in our DFT code, 3 runs (76 to 77 atoms): 444 to 642 s each on 16 vCPUs (AMD EPYC).", "r²SCAN single points of the bicrystal and the perfect crystal, in our DFT code, 2 runs (76 atoms): 4,066 to 4,672 s each on 16 vCPUs (AMD EPYC, Intel Xeon).", "search for the weakest cut, on the learned potential PET-MAD (76 atoms): 73 s on 16 vCPUs (AMD EPYC).", "r²SCAN relaxation and single point of the cleaved cell, in our DFT code, 2 runs (76 atoms): 1,866 to 1,902 s each on 16 vCPUs (AMD EPYC).", "PBEsol relaxation of the bulk, in our DFT code (1 atoms): 16 s on 16 vCPUs (AMD EPYC).", "PBEsol single points of the bicrystal and the perfect crystal, in our DFT code (76 atoms): 1,739 s on 16 vCPUs (AMD EPYC).", "PBEsol single point of the cleaved cell, in our DFT code (76 atoms): 608 s on 16 vCPUs (AMD EPYC).", "RPBE relaxation of the bulk, in our DFT code (1 atoms): 12 s on 16 vCPUs (AMD EPYC).", "RPBE single points of the bicrystal and the perfect crystal, in our DFT code (76 atoms): 1,826 s on 16 vCPUs (AMD EPYC).", "RPBE single point of the cleaved cell, in our DFT code (76 atoms): 855 s on 16 vCPUs (AMD EPYC).", "r²SCAN single points of the bicrystal and the perfect crystal, in our DFT code, in which at least one calculation stopped for want of memory: 1,673 s on 16 vCPUs (AMD EPYC).", "r²SCAN single points of the bicrystal and the perfect crystal, in our DFT code (77 atoms): 3,491 s on 32 vCPUs (AMD EPYC)."]}